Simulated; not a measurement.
{"formula": "Nb2MnFe5B2", "space_group": "P4/mbm", "property": "a calculation that gave no result", "of": {"calculation": "magnetocrystalline anisotropy", "settings": {"functional": "r2SCAN", "self-consistent": false}}, "method": {"name": "magnetocrystalline anisotropy, for the crystal as relaxed in r²SCAN", "program": "dft"}, "notes": ["The remaining notes are on the crystal's structure and ground state.", "r²SCAN puts the magnetic metals Cr, Fe and Co too low in energy beside many of their compounds, so one that has been made can seem unstable, most of all where that element is among its competing phases.", "r²SCAN can give a metal moments that are too large, or that the real one lacks, and can choose the wrong order."], "caution": "The crystal's structure or ground state is in some doubt; see the notes after the results.", "structure": {"cell": {"a": 8.539, "c": 3.034}, "sites": [["Nb", "4g", 0.1762, 0.6762, 0], ["Mn", "2a", 0, 0, 0], ["Fe", "2c", 0, 0.5, 0.5], ["Fe", "8j", 0.0671, 0.2181, 0.5], ["B", "4g", 0.3793, 0.8793, 0]], "relaxed_in": "r²SCAN", "starting_structure": "a calculated one from the Alexandria database"}, "ground_state": {"method": "r²SCAN", "program": "dft", "energy_above_hull_meV_per_atom": 179, "magnetic_order": "antiferromagnetic"}, "notes_on_the_results": {"notes": ["The anisotropy is not settled, since the spins' response to spin–orbit coupling comes out unstable. An unstable response may be the method's fault, or the calculated collinear order may be no minimum.", "The remaining notes are on the crystal's structure and ground state.", "In its magnetic order, a distortion shifts atoms by up to 0.01 Å, which is averaged out in the structure that is given."]}, "run_times": {"this_calculation": ["r²SCAN single point with force-theorem magnetic anisotropy, stopped by an error, 3 runs (20 atoms, 162 k-points, spin-polarised): 2.5 to 5.8 min each on 16 vCPUs (Intel Xeon), summing to 11 min."]}}